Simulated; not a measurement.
{"formula": "LiSc2Cl6", "space_group": "R3", "property": "effective masses", "method": {"name": "r²SCAN without spin–orbit coupling or phonons, as the bare bands' conductivity masses, averaged over each edge's carriers at 300 K", "program": "The DFT code and BoltzTraP2 26.3.1"}, "notes": ["A carrier's mass is the harmonic mean over directions.", "The distance to the next band is the least at one k-point, among the states within 0.1 eV of the edge.", "A density-of-states mass is that of one band with both spins which would hold as many carriers.", "The moments are held in their order, which a real crystal may have lost at 300 K. Another order, even of nearly the same energy, can halve or double a heavy mass.", "Coordinates of k are in the reciprocal axes of the conventional cell.", "The remaining notes are on the crystal's structure and ground state.", "r²SCAN can choose the wrong magnetic order, or give one to a crystal that really has none."], "caution": "Some of these results are doubtful; see the notes after them.", "structure": {"cell": {"a": 6.416, "c": 17.516}, "sites": [["Li", "3a", 0, 0, 0], ["Sc", "3a", 0, 0, 0.329], ["Sc", "3a", 0, 0, 0.5012], ["Cl", "9b", -0.0028, 0.3336, 0.2497], ["Cl", "9b", 0.0236, 0.6788, 0.081]], "relaxed_in": "r²SCAN", "starting_structure": "a calculated one from the Alexandria database"}, "values": {"electron_mass_mₑ": 6.0, "electron_masses_by_direction_mₑ": {"in the ab plane": 6.0, "along c": 6.0}, "electron_density_of_states_mass_mₑ": 11, "effective_density_of_conduction_states_at_300_K_per_cm3": 8.9e+20, "conduction_bottom_at": "near k = (0.15, 0.48, 0.44)", "distance_to_the_next_conduction_band_of_its_spin_eV": 0.03, "distance_to_the_conduction_bottom_of_the_other_spin_eV": 0.07, "hole_mass_mₑ": 2.9, "hole_masses_by_direction_mₑ": {"in the ab plane": 6.3, "along c": 1.4}, "hole_density_of_states_mass_mₑ": 2.5, "effective_density_of_valence_states_at_300_K_per_cm3": 1e+20, "valence_top_at": "zone-boundary point k = (0, 0, 1.5)", "distance_to_the_next_valence_band_of_its_spin_eV": "over 3", "distance_to_the_valence_top_of_the_other_spin_eV": "over 3"}, "ground_state": {"method": "r²SCAN", "program": "dft", "energy_above_hull_meV_per_atom": 0, "magnetic_order": "ferromagnetic", "kind_of_order_is_decided_in_this_method": false}, "notes_on_the_results": {"notes": ["Holes, whose edge lies at the zone-boundary point k = (0, 0, 1.5): 6.33 mₑ in the ab plane and 1.39 along c, with a harmonic mean of 2.90. Their density-of-states mass, that of one band with both spins which would hold as many carriers as all their valleys do, is 2.51 mₑ. At the edge's own wavevector, the next band of its spin lies 3.94 eV lower. Among the states within 0.1 eV of the edge, that vertical distance falls to about 3.79 eV. The other spin's edge lies about 3.73 eV lower.", "HSE06 puts the conduction bottom at zone-boundary point k = (0, 0, 1.5), so the electrons' masses may differ from these.", "The gap of these bands, 0.93 eV, is well under HSE06's, 1.78, so their edges may be other states than the real ones, or have other shapes.", "The remaining notes are on the crystal's structure and ground state.", "The magnetic order is undecided, since the lowest states are too close to rank with confidence.", "The gap depends on the order: in r²SCAN and on the same k-points, another state, with opposed spins and no net moment, has a gap that is 0.07 eV wider.", "Without a U, the gap in r²SCAN of a compound with moments on an open d shell can be several times too narrow."], "on_the_method": {"known_error": "We have no test on magnets or on bands as narrow as its electrons', whose masses depend strongly on the functional, and whose real carriers often hop as small polarons."}}, "run_times": {"this_property": ["r²SCAN single point with band energies, 6 runs (9 atoms, 6×6×6 k-mesh, spin-polarised): from 11 s (bands at 1 k-point) to 36 s (bands at 320 k-points) on 16 vCPUs, summing to 1.7 min.", "BoltzTraP2, band interpolation and Boltzmann transport (9 atoms, 10 bands, 436 irreducible k-points): 7 s on 4 vCPUs (Intel Xeon).", "Together these used 28 vCPU-minutes."]}}